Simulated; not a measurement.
{"formula": "Ti2RhPd", "space_group": "P4/mmm", "property": "plasma frequency and Fermi velocity", "method": {"name": "r²SCAN", "program": "The DFT code and BoltzTraP2 26.3.1", "known_error": "In our tests on 28 metals, its plasma frequencies missed the measured ones by 13% in the median and were mostly too high, most of all in the magnets Fe and FeSn, at 1.7 and 2.6 times the measured."}, "notes": ["BoltzTraP2 interpolated the bands from 2700 irreducible k-points. The sums over the Fermi surface are at 300 K, without spin–orbit coupling. The plasma frequency is Drude's, unscreened. All electrons are taken to have one mean free path λ, which isn't calculated. Correlations that make electrons heavier are left out.", "These are the figures of the magnetic order that is given, and can change much with that order.", "The remaining notes are on the crystal's structure and ground state.", "r²SCAN can give a metal moments that are too large, or that the real one lacks, and can choose the wrong order."], "values": {"plasma_frequency_eV": 4.73, "rms_fermi_velocity_1e5_m_per_s": 3.8, "resistivity_times_mean_free_path_1e-16_ohm_m2": 9.34, "lowest_plasma_frequency_eV": 4.69, "highest_plasma_frequency_eV": 4.82, "resistivity_times_mean_free_path_along_best_axis_1e-16_ohm_m2": 9.12, "resistivity_times_mean_free_path_along_worst_axis_1e-16_ohm_m2": 9.8}, "structure": {"cell": {"a": 4.075, "c": 3.63}, "sites": [["Ti", "2e", 0, 0.5, 0.5], ["Rh", "1a", 0, 0, 0], ["Pd", "1c", 0.5, 0.5, 0]], "relaxed_in": "r²SCAN", "starting_structure": "a calculated one from the Alexandria database"}, "ground_state": {"method": "r²SCAN", "program": "dft", "energy_above_hull_meV_per_atom": 50, "magnetic_order": "antiferromagnetic"}, "notes_on_the_results": {"notes": ["The plasma frequency is 4.69 eV in the ab plane and 4.82 along c, with a root mean square of 4.73. On their own k-mesh, these sums have 0.89 states per eV and atom at the Fermi level.", "The resistivity times λ is 9.12 × 10⁻¹⁶ Ω m² in the ab plane and 9.80 along c, with a harmonic mean of 9.34."]}, "run_times": {"this_property": ["r²SCAN single point with band energies, 14 runs (8 atoms, 1,728 k-points, spin-polarised): from 16 s to 68 s (both of those: bands at 540 k-points) on 16 vCPUs, summing to 7.2 min.", "BoltzTraP2, band interpolation and Boltzmann transport, 5 runs (8 atoms): from 7 s (20 bands, 72 irreducible k-points) to 63 s (20 bands, 2,700 irreducible k-points) on 4 vCPUs, summing to 1.8 min.", "Together these used 2.0 vCPU-hours."]}}